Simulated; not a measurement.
{"formula": "TaAu8", "space_group": "I4/mmm", "property": "Mössbauer parameters", "of": {"nucleus": "197Au"}, "method": {"name": "r²SCAN", "program": "dft", "known_error": "Those of linear gold(I) were 11 to 38% too small, and those of square-planar gold(III) up to 1.9 mm/s off, most of all where the measured one is near zero."}, "notes": ["Spin–orbit coupling is left out, which can move the gradients at and beside Ta and Au. In our tests it moved some heavy elements' by next to nothing, and Bi's in Bi₂Se₃ by over half.", "Where the asymmetry is near 1, the signs and Vzz's axis say little."], "caution": "Some of these results are doubtful; see the notes after them.", "structure": {"cell": {"a": 10.552, "c": 2.874}, "sites": [["Ta", "2a", 0, 0, 0], ["Au", "8h", 0.3362, 0.3362, 0], ["Au", "8i", 0.3343, 0, 0]], "relaxed_in": "r²SCAN", "starting_structure": "a calculated one from the Alexandria database"}, "values": {"sites": {"Au1": {"isomer_shift_mm_per_s": null, "quadrupole_splitting_mm_per_s": 1.09, "Vzz_1e21_V_per_m2": 9.57, "asymmetry": 0.67, "Vzz_axis": "at right angles to c"}, "Au2": {"isomer_shift_mm_per_s": null, "quadrupole_splitting_mm_per_s": -0.45, "Vzz_1e21_V_per_m2": -3.68, "asymmetry": 0.95, "Vzz_axis": "along c (towards a neighbouring Au)"}}}, "ground_state": {"method": "r²SCAN", "program": "dft", "energy_above_hull_meV_per_atom": 78, "magnetic_order": "none"}, "notes_on_the_results": {"notes": ["The parameters are for atoms at rest. Velocities are for the γ ray of 77.3 keV. The splitting has the sign of eQVzz, for the ground level's tabulated quadrupole moment Q of +547 mb (Stone, IAEA, INDC(NDS)-0833, 2021). A site's number counts its element's sites in the structure's order.", "At Au1 the isomer shift comes out as +1.91 mm/s.", "At Au2 the isomer shift comes out as −0.95 mm/s.", "At Au2, a coarser mesh of k-points changes the quadrupole splitting by 0.03 mm/s.", "By Löwdin's projections in the DFT code, Au1's d orbitals hold 9.68 electrons, and dxy + dx²−y² − (dxz + dyz)/2 − dz² is +0.05, with z along the axis of Vzz; Au2's d orbitals hold 9.78 electrons, and dxy + dx²−y² − (dxz + dyz)/2 − dz² is +0.01, with z along the axis of Vzz. These counts move charge from anions to cations, so they compare only between sites with like neighbours, and to about 0.03 electron. A positive imbalance makes Vzz more positive, but uneven p orbitals, which aren't counted, often outweigh it.", "The isomer shift is against a source in Pt, from the density at the nucleus by a straight line that is fitted to the measured shifts of 12 sites. It misses those by nearly a fifth of their range, so the shift isn't given as a value."]}, "run_times": {"this_property": ["r²SCAN single point with electric field gradients (9 atoms, 2,560 k-points): 2.1 min on 4 vCPUs (Intel Xeon).", "r²SCAN single point with electric field gradients on a coarser k-mesh as a check (9 atoms, 1,080 k-points): 36 s on 4 vCPUs (Intel Xeon).", "r²SCAN single point (9 atoms, 648 k-points): 53 s on 4 vCPUs (Intel Xeon).", "Together these used 14 vCPU-minutes."]}}